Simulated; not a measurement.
{"formula": "WS8Cl6", "space_group": "P-1", "property": "orbital make-up of the electronic states", "method": {"name": "r²SCAN+rVV10, with Löwdin's projections of the states", "program": "our DFT code", "known_error": "In our tests on 61 crystals, our DFT code and VASP agreed within 0.05 eV on a centre and 1 point on a share nine times in ten, but another choice of orbitals often changes a share by 10 to 60% of itself, and typically moves a centre by 0.1 eV, or by 0.3 for an early metal's d and 0.7 for a metal's p."}, "notes": ["Our DFT code projects the states on free atoms' orbitals, made orthogonal by Löwdin's method, and our own script averages over energy, so counts and shares are approximate.", "A shell's centre is the mean energy of the middle 80% of its filled states, over all its element's atoms, and its marks are the means around their 10% and 90% points. Its count includes its share of the bonds, so a formally empty shell has one too.", "Energies are from the valence-band top, and states are counted down to −17 eV. A shell may have gaps between its marks, so its centre is a mean and needn't be a level. Weight in a distant band can pull a mark far out, and the centre too.", "The shares of the highest filled and the lowest empty state are means over any states that are degenerate with them. Those within 0.3 eV can differ, since a flatter band nearby can outweigh that state.", "The rest of the states lies in shells that aren't named, such as most elements' outer s, or in no orbital, as between the atoms. Most metals' empty p shells aren't projected on, so their neighbours' counts and shares take in part of that weight.", "These states are calculated without spin–orbit coupling, which would split W 5d."], "caution": "The crystal's structure or ground state is in some doubt; see the notes after the results.", "values": {"filled_shells": {"W 5d": {"electrons_per_atom": 4.2, "centre_eV": null, "lower_mark_eV": null, "upper_mark_eV": -3.7}, "S 3p": {"electrons_per_atom": 4.1, "centre_eV": null, "lower_mark_eV": null, "upper_mark_eV": -0.6}, "Cl 3p": {"electrons_per_atom": 5.2, "centre_eV": -3.16, "lower_mark_eV": -5.4, "upper_mark_eV": -1.7}}, "shares_within_0.3_eV_of_the_valence_band_top_percent": {"S 3p": 87, "Cl 3p": 2, "W 5d": 2, "the rest": 8}, "shares_within_0.3_eV_of_the_conduction_band_bottom_percent": {"W 5d": 59, "Cl 3p": 36, "S 3p": 3, "the rest": 3}, "shares_of_the_highest_filled_state_percent": {"S 3p": 87, "Cl 3p": 4, "the rest": 8}, "shares_of_the_lowest_empty_state_percent": {"W 5d": 60, "Cl 3p": 34, "S 3p": 3, "the rest": 3}}, "structure": {"cell": {"a": 7.902, "b": 7.916, "c": 12.386, "alpha": 97.28, "beta": 101.25, "gamma": 90.04}, "sites": [["W", "2i", 0.213, 0.2238, 0.3933], ["S", "2i", 0.0572, 0.2429, 0.8334], ["S", "2i", 0.1211, 0.4909, 0.9009], ["S", "2i", 0.2295, 0.0852, 0.9148], ["S", "2i", 0.2623, 0.5982, 0.8031], ["S", "2i", 0.37, 0.8143, 0.1104], ["S", "2i", 0.3771, 0.6162, 0.2042], ["S", "2i", 0.4198, 0.0266, 0.8252], ["S", "2i", 0.4808, 0.41, 0.1256], ["Cl", "2i", 0.065, 0.8668, 0.6114], ["Cl", "2i", 0.1253, 0.5007, 0.3935], ["Cl", "2i", 0.1589, 0.1879, 0.2028], ["Cl", "2i", 0.2609, 0.2574, 0.5827], ["Cl", "2i", 0.3042, 0.9481, 0.3929], ["Cl", "2i", 0.4914, 0.3141, 0.3984]], "relaxed_in": "r²SCAN+rVV10", "starting_structure": "a measured one from the Crystallography Open Database"}, "ground_state": {"method": "r²SCAN+rVV10", "program": "our DFT code", "energy_above_hull_meV_per_atom": 0, "magnetic_order": "none"}, "notes_on_the_results": {"notes": ["Part of W 5d lies far down, among the s bands, which pull its lower mark down to −12.1 eV, and can pull its centre too, which comes out at −5.34 eV, so neither is given as a value.", "Part of S 3p lies far down, among the s bands, which pull its lower mark down to −9.3 eV, and can pull its centre too, which comes out at −3.21 eV, so neither is given as a value.", "The remaining notes are on the crystal's structure and ground state.", "In our tests on crystals of molecules, so narrow a gap in r²SCAN+rVV10 was typically 25 to 40% narrower than HSE06's."]}, "run_times": {"this_property": ["Our DFT code, r²SCAN+rVV10 single point with density of states (30 atoms, 48 k-points, 245-point k-mesh for the density of states): 1.7 min on 16 vCPUs (AMD EPYC)."]}}